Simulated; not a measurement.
{"material": "amorphous Ge₀.₉Mg₀.₁O₁.₉ on GaN", "family": "amorphous insulators on GaN and silicon carbide", "design": {"channel": "GaN", "host": "Ge", "guest": "Mg", "share": 0.1, "nitrogen": 0}, "what": "one periodic stack of amorphous Ge₀.₉Mg₀.₁O₁.₉ and GaN(0001), with two interfaces", "formula": "Ga120Mg4Ge37H18N120O87", "method": "Quenched from the melt with the learned potential PET-MAD, and partly relaxed in r²SCAN with the channel's inner planes held. The barriers use this stack's line-up, HSE06 edges for the channel, and dielectric-dependent PBE0 edges for the vibrating glass. The channel is two mirrored halves, whose backs are capped with hydrogen and face each other across a gap.", "check_against_measurements": {"summary": "Barriers for holes were compared with 18 photoemission values from three groups, mostly of simple oxides on GaN. A change of insulator within one group's values was 0.63 eV off, against 1.03 eV for predicting no change, but among the metal oxides alone it was hardly better than predicting no change. Barriers for electrons failed the same check (1.6 eV off, no better than no change), and oxynitrides, the interface's own dipole and the other properties are unchecked.", "properties": {"barrier for holes": {"bar": "missed, with an error in a change of 0.63 eV, where 0.5 was allowed and predicting no change gives 1.03", "least_change_taken_as_resolved": "0.65 eV"}}, "failed": {"barrier for electrons": "an error in a change of 1.63 eV, against a bar of 0.50 and 1.60 for predicting no change"}}, "known_limit": "Against 12 measured cases on GaN and SiC, ten of this method's conduction edges were within about 0.8 eV, as often high as low. MgO's was about 3 eV too low, and that of an oxide of Al and Ti 1.5 eV too high. So a change in the barrier for electrons between insulators was no better than predicting none.", "caveats": ["By our own rule, a cell is partly crystallised if its cations' strongest Bragg peak is over half a perfect crystal's. Glassy ones have 0.15 to 0.4 of it, and some lie between.", "The hybrid's gaps of these glasses can miss those of real films by about 2 eV either way. Silica's is 9.9 eV against a measured 8.9 (Afanas'ev and Stesmans, 2000), and MgO's barriers on GaN are 2.3 eV for holes and 0.1 for electrons, against a measured 1.2 and 2.8 (Supardan and colleagues, 2019)."], "quench_ps": 13.8, "partly_crystallised": false, "strongest_bragg_peak_of_the_cations": 0.208, "barriers_ev": {"electrons": 0.845, "holes": 2.279}, "r2scan_gap_at_one_k_point_ev": 2.156, "largest_force_left_ev_angstrom": 0.146, "structure_from_learned_potential": {"lattice_angstrom": [[9.567, 5.524, 0.0], [-9.567, 5.524, 0.0], [0.0, 0.0, 49.251]], "sites_fractional": [["Ga", 0.9993, 0.4991, 0.569], ["Ga", 0.1698, 0.8437, 0.5727], ["Ga", 0.9967, 0.002, 0.5691], ["Ga", 0.1648, 0.334, 0.5683], ["Ga", 0.3342, 0.6643, 0.5697], ["Ga", 0.3308, 0.1682, 0.5673], ["Ga", 0.5044, 0.4984, 0.5701], ["Ga", 0.6581, 0.8297, 0.5702], ["Ga", 0.493, 0.9937, 0.5679], ["Ga", 0.6688, 0.3329, 0.5685], ["Ga", 0.8372, 0.6678, 0.5704], ["Ga", 0.8329, 0.1655, 0.568], ["N", 0.1676, 0.6713, 0.559], ["N", 0.3301, 0.0019, 0.5557], ["N", 0.1621, 0.1669, 0.5555], ["N", 0.3375, 0.4992, 0.5567], ["N", 0.4961, 0.8282, 0.5551], ["N", 0.5024, 0.3322, 0.5562], ["N", 0.6686, 0.6674, 0.5578], ["N", 0.8272, 0.9961, 0.5568], ["N", 0.6631, 0.1634, 0.5568], ["N", 0.8333, 0.5004, 0.556], ["N", 0.9994, 0.8349, 0.5571], ["N", 0.9976, 0.3326, 0.5553], ["Ga", 0.1673, 0.6683, 0.518], ["Ga", 0.332, 0.9994, 0.5167], ["Ga", 0.1656, 0.1666, 0.5165], ["Ga", 0.3343, 0.5002, 0.5171], ["Ga", 0.4997, 0.8322, 0.5164], ["Ga", 0.5004, 0.3334, 0.5166], ["Ga", 0.6672, 0.667, 0.5176], ["Ga", 0.8325, 0.999, 0.517], ["Ga", 0.6659, 0.1661, 0.5168], ["Ga", 0.8335, 0.5005, 0.5168], ["Ga", 0.0002, 0.8334, 0.5175], ["Ga", 0.9999, 0.3334, 0.5164], ["N", 0.0, 0.5, 0.504], ["N", 0.1667, 0.8333, 0.504], ["N", 0.0, 0.0, 0.504], ["N", 0.1667, 0.3333, 0.504], ["N", 0.3333, 0.6667, 0.504], ["N", 0.3333, 0.1667, 0.504], ["N", 0.5, 0.5, 0.504], ["N", 0.6667, 0.8333, 0.504], ["N", 0.5, 0.0, 0.504], ["N", 0.6667, 0.3333, 0.504], ["N", 0.8333, 0.6667, 0.504], ["N", 0.8333, 0.1667, 0.504], ["Ga", 0.0, 0.5, 0.4642], ["Ga", 0.1667, 0.8333, 0.4642], ["Ga", 0.0, 0.0, 0.4642], ["Ga", 0.1667, 0.3333, 0.4642], ["Ga", 0.3333, 0.6667, 0.4642], ["Ga", 0.3333, 0.1667, 0.4642], ["Ga", 0.5, 0.5, 0.4642], ["Ga", 0.6667, 0.8333, 0.4642], ["Ga", 0.5, 0.0, 0.4642], ["Ga", 0.6667, 0.3333, 0.4642], ["Ga", 0.8333, 0.6667, 0.4642], ["Ga", 0.8333, 0.1667, 0.4642], ["N", 0.1667, 0.6667, 0.4512], ["N", 0.3333, 1.0, 0.4512], ["N", 0.1667, 0.1667, 0.4512], ["N", 0.3333, 0.5, 0.4512], ["N", 0.5, 0.8333, 0.4512], ["N", 0.5, 0.3333, 0.4512], ["N", 0.6667, 0.6667, 0.4512], ["N", 0.8333, 1.0, 0.4512], ["N", 0.6667, 0.1667, 0.4512], ["N", 0.8333, 0.5, 0.4512], ["N", 0.0, 0.8333, 0.4512], ["N", 1.0, 0.3333, 0.4512], ["Ga", 0.1667, 0.6667, 0.4115], ["Ga", 0.3333, 1.0, 0.4115], ["Ga", 0.1667, 0.1667, 0.4115], ["Ga", 0.3333, 0.5, 0.4115], ["Ga", 0.5, 0.8333, 0.4115], ["Ga", 0.5, 0.3333, 0.4115], ["Ga", 0.6667, 0.6667, 0.4115], ["Ga", 0.8333, 1.0, 0.4115], ["Ga", 0.6667, 0.1667, 0.4115], ["Ga", 0.8333, 0.5, 0.4115], ["Ga", 0.0, 0.8333, 0.4115], ["Ga", 1.0, 0.3333, 0.4115], ["N", 0.0, 0.5, 0.3985], ["N", 0.1667, 0.8333, 0.3985], ["N", 0.0, 0.0, 0.3985], ["N", 0.1667, 0.3333, 0.3985], ["N", 0.3333, 0.6667, 0.3985], ["N", 0.3333, 0.1667, 0.3985], ["N", 0.5, 0.5, 0.3985], ["N", 0.6667, 0.8333, 0.3985], ["N", 0.5, 0.0, 0.3985], ["N", 0.6667, 0.3333, 0.3985], ["N", 0.8333, 0.6667, 0.3985], ["N", 0.8333, 0.1667, 0.3985], ["Ga", 0.0, 0.5, 0.3587], ["Ga", 0.1667, 0.8333, 0.3587], ["Ga", 0.0, 0.0, 0.3587], ["Ga", 0.1667, 0.3333, 0.3587], ["Ga", 0.3333, 0.6667, 0.3587], ["Ga", 0.3333, 0.1667, 0.3587], ["Ga", 0.5, 0.5, 0.3587], ["Ga", 0.6667, 0.8333, 0.3587], ["Ga", 0.5, 0.0, 0.3587], ["Ga", 0.6667, 0.3333, 0.3587], ["Ga", 0.8333, 0.6667, 0.3587], ["Ga", 0.8333, 0.1667, 0.3587], ["N", 0.1667, 0.6667, 0.3458], ["N", 0.3333, 1.0, 0.3458], ["N", 0.1667, 0.1667, 0.3458], ["N", 0.3333, 0.5, 0.3458], ["N", 0.5, 0.8333, 0.3458], ["N", 0.5, 0.3333, 0.3458], ["N", 0.6667, 0.6667, 0.3458], ["N", 0.8333, 1.0, 0.3458], ["N", 0.6667, 0.1667, 0.3458], ["N", 0.8333, 0.5, 0.3458], ["N", 0.0, 0.8333, 0.3458], ["N", 1.0, 0.3333, 0.3458], ["H", 0.3333, 1.0, 0.325], ["H", 0.1667, 0.1667, 0.325], ["H", 0.3333, 0.5, 0.325], ["H", 0.5, 0.8333, 0.325], ["H", 0.6667, 0.6667, 0.325], ["H", 0.6667, 0.1667, 0.325], ["H", 0.8333, 0.5, 0.325], ["H", 0.0, 0.8333, 0.325], ["H", 1.0, 0.3333, 0.325], ["Ga", 0.0085, 0.5024, 0.9979], ["Ga", 0.1664, 0.8331, 0.0004], ["Ga", 0.0016, 0.9979, 0.0015], ["Ga", 0.1699, 0.3303, 0.0005], ["Ga", 0.3392, 0.6695, 0.0015], ["Ga", 0.3376, 0.1666, 0.0004], ["Ga", 0.509, 0.501, 0.9999], ["Ga", 0.6729, 0.8356, 0.001], ["Ga", 0.5029, 0.9986, 0.0002], ["Ga", 0.6686, 0.3274, 0.9989], ["Ga", 0.8355, 0.663, 0.0002], ["Ga", 0.842, 0.1668, 0.9986], ["N", 0.1719, 0.6683, 0.0134], ["N", 0.3371, 0.999, 0.0128], ["N", 0.1706, 0.1659, 0.0143], ["N", 0.3389, 0.5001, 0.0122], ["N", 0.505, 0.8356, 0.0136], ["N", 0.5053, 0.3336, 0.0129], ["N", 0.6707, 0.6676, 0.0134], ["N", 0.8373, 0.0023, 0.0138], ["N", 0.6715, 0.163, 0.0122], ["N", 0.8369, 0.4941, 0.012], ["N", 0.9989, 0.83, 0.0138], ["N", 0.0059, 0.3358, 0.0124], ["Ga", 0.1667, 0.6665, 0.0526], ["Ga", 0.3337, 0.9998, 0.0525], ["Ga", 0.1672, 0.1667, 0.0531], ["Ga", 0.3341, 0.4996, 0.0523], ["Ga", 0.5008, 0.8341, 0.0529], ["Ga", 0.5008, 0.3334, 0.0524], ["Ga", 0.6674, 0.6668, 0.0528], ["Ga", 0.834, 0.0011, 0.0529], ["Ga", 0.6677, 0.1663, 0.0521], ["Ga", 0.834, 0.4986, 0.0519], ["Ga", 0.9996, 0.8328, 0.0529], ["Ga", 0.0006, 0.334, 0.052], ["N", 0.0, 0.5, 0.0657], ["N", 0.1667, 0.8333, 0.0657], ["N", 0.0, 0.0, 0.0657], ["N", 0.1667, 0.3333, 0.0657], ["N", 0.3333, 0.6667, 0.0657], ["N", 0.3333, 0.1667, 0.0657], ["N", 0.5, 0.5, 0.0657], ["N", 0.6667, 0.8333, 0.0657], ["N", 0.5, 0.0, 0.0657], ["N", 0.6667, 0.3333, 0.0657], ["N", 0.8333, 0.6667, 0.0657], ["N", 0.8333, 0.1667, 0.0657], ["Ga", 0.0, 0.5, 0.1055], ["Ga", 0.1667, 0.8333, 0.1055], ["Ga", 0.0, 0.0, 0.1055], ["Ga", 0.1667, 0.3333, 0.1055], ["Ga", 0.3333, 0.6667, 0.1055], ["Ga", 0.3333, 0.1667, 0.1055], ["Ga", 0.5, 0.5, 0.1055], ["Ga", 0.6667, 0.8333, 0.1055], ["Ga", 0.5, 0.0, 0.1055], ["Ga", 0.6667, 0.3333, 0.1055], ["Ga", 0.8333, 0.6667, 0.1055], ["Ga", 0.8333, 0.1667, 0.1055], ["N", 0.1667, 0.6667, 0.1185], ["N", 0.3333, 1.0, 0.1185], ["N", 0.1667, 0.1667, 0.1185], ["N", 0.3333, 0.5, 0.1185], ["N", 0.5, 0.8333, 0.1185], ["N", 0.5, 0.3333, 0.1185], ["N", 0.6667, 0.6667, 0.1185], ["N", 0.8333, 1.0, 0.1185], ["N", 0.6667, 0.1667, 0.1185], ["N", 0.8333, 0.5, 0.1185], ["N", 0.0, 0.8333, 0.1185], ["N", 1.0, 0.3333, 0.1185], ["Ga", 0.1667, 0.6667, 0.1582], ["Ga", 0.3333, 1.0, 0.1582], ["Ga", 0.1667, 0.1667, 0.1582], ["Ga", 0.3333, 0.5, 0.1582], ["Ga", 0.5, 0.8333, 0.1582], ["Ga", 0.5, 0.3333, 0.1582], ["Ga", 0.6667, 0.6667, 0.1582], ["Ga", 0.8333, 1.0, 0.1582], ["Ga", 0.6667, 0.1667, 0.1582], ["Ga", 0.8333, 0.5, 0.1582], ["Ga", 0.0, 0.8333, 0.1582], ["Ga", 1.0, 0.3333, 0.1582], ["N", 0.0, 0.5, 0.1712], ["N", 0.1667, 0.8333, 0.1712], ["N", 0.0, 0.0, 0.1712], ["N", 0.1667, 0.3333, 0.1712], ["N", 0.3333, 0.6667, 0.1712], ["N", 0.3333, 0.1667, 0.1712], ["N", 0.5, 0.5, 0.1712], ["N", 0.6667, 0.8333, 0.1712], ["N", 0.5, 0.0, 0.1712], ["N", 0.6667, 0.3333, 0.1712], ["N", 0.8333, 0.6667, 0.1712], ["N", 0.8333, 0.1667, 0.1712], ["Ga", 0.0, 0.5, 0.2109], ["Ga", 0.1667, 0.8333, 0.2109], ["Ga", 0.0, 0.0, 0.2109], ["Ga", 0.1667, 0.3333, 0.2109], ["Ga", 0.3333, 0.6667, 0.2109], ["Ga", 0.3333, 0.1667, 0.2109], ["Ga", 0.5, 0.5, 0.2109], ["Ga", 0.6667, 0.8333, 0.2109], ["Ga", 0.5, 0.0, 0.2109], ["Ga", 0.6667, 0.3333, 0.2109], ["Ga", 0.8333, 0.6667, 0.2109], ["Ga", 0.8333, 0.1667, 0.2109], ["N", 0.1667, 0.6667, 0.2239], ["N", 0.3333, 1.0, 0.2239], ["N", 0.1667, 0.1667, 0.2239], ["N", 0.3333, 0.5, 0.2239], ["N", 0.5, 0.8333, 0.2239], ["N", 0.5, 0.3333, 0.2239], ["N", 0.6667, 0.6667, 0.2239], ["N", 0.8333, 1.0, 0.2239], ["N", 0.6667, 0.1667, 0.2239], ["N", 0.8333, 0.5, 0.2239], ["N", 0.0, 0.8333, 0.2239], ["N", 1.0, 0.3333, 0.2239], ["H", 0.3333, 1.0, 0.2446], ["H", 0.1667, 0.1667, 0.2446], ["H", 0.3333, 0.5, 0.2446], ["H", 0.5, 0.8333, 0.2446], ["H", 0.6667, 0.6667, 0.2446], ["H", 0.6667, 0.1667, 0.2446], ["H", 0.8333, 0.5, 0.2446], ["H", 0.0, 0.8333, 0.2446], ["H", 1.0, 0.3333, 0.2446], ["Ge", 0.8525, 0.3278, 0.62], ["O", 0.0268, 0.6375, 0.653], ["Mg", 0.6405, 0.2, 0.8433], ["O", 0.2009, 0.8511, 0.6856], ["O", 0.0472, 0.2967, 0.8005], ["O", 0.2025, 0.1273, 0.6495], ["O", 0.7986, 0.9463, 0.7254], ["O", 0.3873, 0.552, 0.9119], ["O", 0.1573, 0.7726, 0.8713], ["O", 0.8675, 0.2023, 0.9622], ["O", 0.5238, 0.5145, 0.9616], ["O", 0.1363, 0.8681, 0.6086], ["Ge", 0.9934, 0.2025, 0.7703], ["O", 0.1616, 0.5165, 0.6533], ["O", 0.2311, 0.6304, 0.6989], ["Ge", 0.1685, 0.1516, 0.9528], ["Ge", 0.4507, 0.8352, 0.7721], ["Ge", 0.8696, 0.1838, 0.9277], ["O", 0.828, 0.17, 0.6061], ["Ge", 0.9927, 0.719, 0.8866], ["O", 0.9816, 0.0168, 0.6068], ["O", 0.42, 0.3251, 0.7522], ["O", 0.8477, 0.0195, 0.917], ["O", 0.2414, 0.0612, 0.8748], ["O", 0.8914, 0.2576, 0.7517], ["Ge", 0.44, 0.1856, 0.8859], ["O", 0.9881, 0.4761, 0.606], ["Ge", 0.6761, 0.4918, 0.8817], ["O", 0.9705, 0.8658, 0.8883], ["O", 0.3755, 0.6799, 0.9641], ["O", 0.6486, 0.5367, 0.7197], ["O", 0.254, 0.0957, 0.7847], ["Ge", 0.2637, 0.9452, 0.7896], ["Ge", 0.8602, 0.2638, 0.6873], ["O", 0.0131, 0.3105, 0.9087], ["O", 0.3254, 0.6864, 0.7901], ["Ge", 0.0794, 0.0441, 0.8896], ["O", 0.2087, 0.9042, 0.8233], ["O", 0.6265, 0.2869, 0.9625], ["O", 0.8456, 0.5132, 0.7527], ["Ge", 0.246, 0.487, 0.6277], ["O", 0.1589, 0.3518, 0.6047], ["O", 0.6318, 0.8421, 0.6072], ["O", 0.317, 0.3978, 0.6468], ["Ge", 0.0697, 0.3043, 0.8754], ["O", 0.2652, 0.7605, 0.9241], ["O", 0.5545, 0.8585, 0.9174], ["Ge", 0.9127, 0.6866, 0.6405], ["O", 0.5607, 0.5419, 0.8679], ["O", 0.4453, 0.1043, 0.9157], ["O", 0.7008, 0.1143, 0.6967], ["Ge", 0.3964, 0.4617, 0.8853], ["O", 0.6829, 0.8615, 0.9648], ["Ge", 0.7722, 0.8874, 0.7597], ["O", 0.9837, 0.6428, 0.9176], ["O", 0.8201, 0.63, 0.9638], ["Ge", 0.4726, 0.8403, 0.6237], ["O", 0.426, 0.9317, 0.6016], ["Ge", 0.1487, 0.6317, 0.7831], ["Ge", 0.6362, 0.9564, 0.6784], ["Ge", 0.5799, 0.1546, 0.9397], ["O", 0.7144, 0.7185, 0.92], ["O", 0.3556, 0.7958, 0.6513], ["O", 0.9481, 0.7538, 0.7167], ["O", 0.4365, 0.9756, 0.7862], ["Ge", 0.9517, 0.3599, 0.8191], ["O", 0.8973, 0.025, 0.7789], ["Ge", 0.1067, 0.6844, 0.9437], ["O", 0.749, 0.557, 0.6544], ["O", 0.7145, 0.1799, 0.9172], ["O", 0.0235, 0.1293, 0.8677], ["O", 0.6126, 0.98, 0.6443], ["Ge", 0.3905, 0.6998, 0.7151], ["O", 0.245, 0.4073, 0.8654], ["Ge", 0.2598, 0.1677, 0.7524], ["O", 0.358, 0.647, 0.6081], ["Mg", 0.1942, 0.2513, 0.6802], ["O", 0.9746, 0.3524, 0.8543], ["O", 0.6096, 0.3131, 0.8698], ["O", 0.4032, 0.826, 0.7382], ["Mg", 0.3454, 0.4991, 0.9479], ["O", 0.1483, 0.1464, 0.9177], ["O", 0.5129, 0.3051, 0.6458], ["Ge", 0.8064, 0.6341, 0.7372], ["O", 0.4476, 0.0586, 0.8591], ["Ge", 0.6808, 0.5789, 0.9423], ["O", 0.1968, 0.3215, 0.9629], ["O", 0.3943, 0.3079, 0.8958], ["Ge", 0.354, 0.2719, 0.6322], ["O", 0.988, 0.2072, 0.6907], ["O", 0.8357, 0.3002, 0.6543], ["O", 0.0331, 0.5382, 0.8092], ["Ge", 0.264, 0.9339, 0.8561], ["O", 0.5195, 0.4645, 0.6068], ["O", 0.7739, 0.2675, 0.8159], ["Ge", 0.4638, 0.4465, 0.7247], ["O", 0.2315, 0.0168, 0.7336], ["O", 0.2969, 0.1629, 0.6036], ["Ge", 0.9118, 0.0208, 0.6982], ["Ge", 0.6452, 0.4524, 0.6277], ["O", 0.3183, 0.1535, 0.9635], ["O", 0.6688, 0.4612, 0.9167], ["Ge", 0.1937, 0.6909, 0.6679], ["Ge", 0.7081, 0.8656, 0.9304], ["O", 0.1428, 0.826, 0.964], ["O", 0.1079, 0.5322, 0.7531], ["O", 0.534, 0.7958, 0.6927], ["O", 0.0695, 0.0254, 0.6963], ["O", 0.9093, 0.412, 0.7063], ["Mg", 0.7995, 0.9934, 0.6265], ["O", 0.1449, 0.7856, 0.7741], ["O", 0.7018, 0.3437, 0.6078], ["O", 0.8456, 0.5929, 0.8685], ["O", 0.6162, 0.8559, 0.7744], ["O", 0.7998, 0.9598, 0.6696], ["Ge", 0.9362, 0.4292, 0.7417], ["Ge", 0.4223, 0.8179, 0.9408], ["O", 0.1256, 0.211, 0.7488], ["O", 0.4971, 0.9877, 0.9598], ["O", 0.9675, 0.8608, 0.6483], ["O", 0.0104, 0.0212, 0.965], ["O", 0.3587, 0.3383, 0.7], ["Ge", 0.116, 0.8976, 0.7088], ["Ge", 0.1024, 0.9862, 0.6262], ["O", 0.4263, 0.5827, 0.7321], ["O", 0.7858, 0.7374, 0.7622], ["O", 0.0559, 0.5302, 0.9615], ["O", 0.8262, 0.6353, 0.6076]]}, "structure_after_r2scan": {"lattice_angstrom": [[9.567, 5.524, 0.0], [-9.567, 5.524, 0.0], [0.0, 0.0, 49.251]], "sites_fractional": [["Ga", 0.998, 0.4984, 0.5692], ["Ga", 0.1683, 0.8427, 0.5728], ["Ga", 0.9954, 0.0016, 0.5694], ["Ga", 0.1635, 0.3334, 0.5685], ["Ga", 0.3329, 0.6637, 0.5699], ["Ga", 0.3297, 0.168, 0.5675], ["Ga", 0.5029, 0.4981, 0.5702], ["Ga", 0.6566, 0.8293, 0.5703], ["Ga", 0.4915, 0.9933, 0.5682], ["Ga", 0.6676, 0.3326, 0.5686], ["Ga", 0.836, 0.6673, 0.5704], ["Ga", 0.8316, 0.165, 0.5682], ["N", 0.1664, 0.6704, 0.5591], ["N", 0.3288, 0.0014, 0.5558], ["N", 0.1609, 0.1665, 0.5556], ["N", 0.336, 0.4987, 0.5568], ["N", 0.4947, 0.8279, 0.5553], ["N", 0.5014, 0.3321, 0.5563], ["N", 0.6673, 0.6671, 0.5579], ["N", 0.8261, 0.9958, 0.5569], ["N", 0.6619, 0.163, 0.557], ["N", 0.8323, 0.4999, 0.5562], ["N", 0.9983, 0.8348, 0.5572], ["N", 0.9965, 0.3321, 0.5554], ["Ga", 0.1672, 0.6683, 0.518], ["Ga", 0.3319, 0.9994, 0.5168], ["Ga", 0.1654, 0.1666, 0.5166], ["Ga", 0.3343, 0.5001, 0.5171], ["Ga", 0.4996, 0.8322, 0.5165], ["Ga", 0.5004, 0.3334, 0.5167], ["Ga", 0.6672, 0.667, 0.5177], ["Ga", 0.8324, 0.999, 0.5171], ["Ga", 0.6658, 0.1661, 0.5169], ["Ga", 0.8335, 0.5005, 0.5168], ["Ga", 0.0001, 0.8334, 0.5176], ["Ga", 0.9998, 0.3334, 0.5164], ["N", 0.0, 0.5, 0.504], ["N", 0.1667, 0.8333, 0.504], ["N", 0.0, 0.0, 0.504], ["N", 0.1667, 0.3333, 0.504], ["N", 0.3333, 0.6667, 0.504], ["N", 0.3333, 0.1667, 0.504], ["N", 0.5, 0.5, 0.504], ["N", 0.6667, 0.8333, 0.504], ["N", 0.5, 0.0, 0.504], ["N", 0.6667, 0.3333, 0.504], ["N", 0.8333, 0.6667, 0.504], ["N", 0.8333, 0.1667, 0.504], ["Ga", 0.0, 0.5, 0.4642], ["Ga", 0.1667, 0.8333, 0.4642], ["Ga", 0.0, 0.0, 0.4642], ["Ga", 0.1667, 0.3333, 0.4642], ["Ga", 0.3333, 0.6667, 0.4642], ["Ga", 0.3333, 0.1667, 0.4642], ["Ga", 0.5, 0.5, 0.4642], ["Ga", 0.6667, 0.8333, 0.4642], ["Ga", 0.5, 0.0, 0.4642], ["Ga", 0.6667, 0.3333, 0.4642], ["Ga", 0.8333, 0.6667, 0.4642], ["Ga", 0.8333, 0.1667, 0.4642], ["N", 0.1667, 0.6667, 0.4512], ["N", 0.3333, 1.0, 0.4512], ["N", 0.1667, 0.1667, 0.4512], ["N", 0.3333, 0.5, 0.4512], ["N", 0.5, 0.8333, 0.4512], ["N", 0.5, 0.3333, 0.4512], ["N", 0.6667, 0.6667, 0.4512], ["N", 0.8333, 1.0, 0.4512], ["N", 0.6667, 0.1667, 0.4512], ["N", 0.8333, 0.5, 0.4512], ["N", 0.0, 0.8333, 0.4512], ["N", 1.0, 0.3333, 0.4512], ["Ga", 0.1667, 0.6667, 0.4115], ["Ga", 0.3333, 1.0, 0.4115], ["Ga", 0.1667, 0.1667, 0.4115], ["Ga", 0.3333, 0.5, 0.4115], ["Ga", 0.5, 0.8333, 0.4115], ["Ga", 0.5, 0.3333, 0.4115], ["Ga", 0.6667, 0.6667, 0.4115], ["Ga", 0.8333, 1.0, 0.4115], ["Ga", 0.6667, 0.1667, 0.4115], ["Ga", 0.8333, 0.5, 0.4115], ["Ga", 0.0, 0.8333, 0.4115], ["Ga", 1.0, 0.3333, 0.4115], ["N", 0.0, 0.5, 0.3985], ["N", 0.1667, 0.8333, 0.3985], ["N", 0.0, 0.0, 0.3985], ["N", 0.1667, 0.3333, 0.3985], ["N", 0.3333, 0.6667, 0.3985], ["N", 0.3333, 0.1667, 0.3985], ["N", 0.5, 0.5, 0.3985], ["N", 0.6667, 0.8333, 0.3985], ["N", 0.5, 0.0, 0.3985], ["N", 0.6667, 0.3333, 0.3985], ["N", 0.8333, 0.6667, 0.3985], ["N", 0.8333, 0.1667, 0.3985], ["Ga", 0.0, 0.5, 0.3587], ["Ga", 0.1667, 0.8333, 0.3587], ["Ga", 0.0, 0.0, 0.3587], ["Ga", 0.1667, 0.3333, 0.3587], ["Ga", 0.3333, 0.6667, 0.3587], ["Ga", 0.3333, 0.1667, 0.3587], ["Ga", 0.5, 0.5, 0.3587], ["Ga", 0.6667, 0.8333, 0.3587], ["Ga", 0.5, 0.0, 0.3587], ["Ga", 0.6667, 0.3333, 0.3587], ["Ga", 0.8333, 0.6667, 0.3587], ["Ga", 0.8333, 0.1667, 0.3587], ["N", 0.1667, 0.6667, 0.3458], ["N", 0.3333, 1.0, 0.3458], ["N", 0.1667, 0.1667, 0.3458], ["N", 0.3333, 0.5, 0.3458], ["N", 0.5, 0.8333, 0.3458], ["N", 0.5, 0.3333, 0.3458], ["N", 0.6667, 0.6667, 0.3458], ["N", 0.8333, 1.0, 0.3458], ["N", 0.6667, 0.1667, 0.3458], ["N", 0.8333, 0.5, 0.3458], ["N", 0.0, 0.8333, 0.3458], ["N", 1.0, 0.3333, 0.3458], ["H", 0.3333, 1.0, 0.325], ["H", 0.1667, 0.1667, 0.325], ["H", 0.3333, 0.5, 0.325], ["H", 0.5, 0.8333, 0.325], ["H", 0.6667, 0.6667, 0.325], ["H", 0.6667, 0.1667, 0.325], ["H", 0.8333, 0.5, 0.325], ["H", 0.0, 0.8333, 0.325], ["H", 1.0, 0.3333, 0.325], ["Ga", 0.0071, 0.504, 0.9981], ["Ga", 0.1652, 0.8344, 0.0008], ["Ga", 0.0003, 0.9991, 0.0017], ["Ga", 0.1688, 0.3315, 0.0009], ["Ga", 0.3383, 0.6717, 0.0019], ["Ga", 0.3364, 0.1679, 0.0005], ["Ga", 0.5082, 0.5031, 0.0002], ["Ga", 0.6723, 0.8383, 0.0012], ["Ga", 0.5018, 0.0004, 0.0004], ["Ga", 0.6671, 0.3292, 0.9992], ["Ga", 0.8339, 0.6644, 0.0004], ["Ga", 0.8406, 0.1693, 0.9988], ["N", 0.1708, 0.6696, 0.0135], ["N", 0.3361, 0.0005, 0.0129], ["N", 0.1696, 0.1669, 0.0144], ["N", 0.338, 0.5018, 0.0122], ["N", 0.5044, 0.8376, 0.0137], ["N", 0.5038, 0.3352, 0.013], ["N", 0.6698, 0.67, 0.0134], ["N", 0.8369, 0.0048, 0.0138], ["N", 0.6701, 0.1646, 0.0123], ["N", 0.8358, 0.4959, 0.0121], ["N", 0.9977, 0.8312, 0.0138], ["N", 0.0051, 0.3376, 0.0125], ["Ga", 0.1666, 0.6666, 0.0527], ["Ga", 0.3337, 0.9999, 0.0526], ["Ga", 0.1671, 0.1668, 0.0532], ["Ga", 0.334, 0.4997, 0.0525], ["Ga", 0.5008, 0.8344, 0.0531], ["Ga", 0.5007, 0.3335, 0.0525], ["Ga", 0.6674, 0.6671, 0.0528], ["Ga", 0.834, 0.0013, 0.0529], ["Ga", 0.6676, 0.1663, 0.0522], ["Ga", 0.834, 0.4988, 0.052], ["Ga", 0.9994, 0.8329, 0.053], ["Ga", 0.0006, 0.3341, 0.0522], ["N", 0.0, 0.5, 0.0657], ["N", 0.1667, 0.8333, 0.0657], ["N", 0.0, 0.0, 0.0657], ["N", 0.1667, 0.3333, 0.0657], ["N", 0.3333, 0.6667, 0.0657], ["N", 0.3333, 0.1667, 0.0657], ["N", 0.5, 0.5, 0.0657], ["N", 0.6667, 0.8333, 0.0657], ["N", 0.5, 0.0, 0.0657], ["N", 0.6667, 0.3333, 0.0657], ["N", 0.8333, 0.6667, 0.0657], ["N", 0.8333, 0.1667, 0.0657], ["Ga", 0.0, 0.5, 0.1055], ["Ga", 0.1667, 0.8333, 0.1055], ["Ga", 0.0, 0.0, 0.1055], ["Ga", 0.1667, 0.3333, 0.1055], ["Ga", 0.3333, 0.6667, 0.1055], ["Ga", 0.3333, 0.1667, 0.1055], ["Ga", 0.5, 0.5, 0.1055], ["Ga", 0.6667, 0.8333, 0.1055], ["Ga", 0.5, 0.0, 0.1055], ["Ga", 0.6667, 0.3333, 0.1055], ["Ga", 0.8333, 0.6667, 0.1055], ["Ga", 0.8333, 0.1667, 0.1055], ["N", 0.1667, 0.6667, 0.1185], ["N", 0.3333, 1.0, 0.1185], ["N", 0.1667, 0.1667, 0.1185], ["N", 0.3333, 0.5, 0.1185], ["N", 0.5, 0.8333, 0.1185], ["N", 0.5, 0.3333, 0.1185], ["N", 0.6667, 0.6667, 0.1185], ["N", 0.8333, 1.0, 0.1185], ["N", 0.6667, 0.1667, 0.1185], ["N", 0.8333, 0.5, 0.1185], ["N", 0.0, 0.8333, 0.1185], ["N", 1.0, 0.3333, 0.1185], ["Ga", 0.1667, 0.6667, 0.1582], ["Ga", 0.3333, 1.0, 0.1582], ["Ga", 0.1667, 0.1667, 0.1582], ["Ga", 0.3333, 0.5, 0.1582], ["Ga", 0.5, 0.8333, 0.1582], ["Ga", 0.5, 0.3333, 0.1582], ["Ga", 0.6667, 0.6667, 0.1582], ["Ga", 0.8333, 1.0, 0.1582], ["Ga", 0.6667, 0.1667, 0.1582], ["Ga", 0.8333, 0.5, 0.1582], ["Ga", 0.0, 0.8333, 0.1582], ["Ga", 1.0, 0.3333, 0.1582], ["N", 0.0, 0.5, 0.1712], ["N", 0.1667, 0.8333, 0.1712], ["N", 0.0, 0.0, 0.1712], ["N", 0.1667, 0.3333, 0.1712], ["N", 0.3333, 0.6667, 0.1712], ["N", 0.3333, 0.1667, 0.1712], ["N", 0.5, 0.5, 0.1712], ["N", 0.6667, 0.8333, 0.1712], ["N", 0.5, 0.0, 0.1712], ["N", 0.6667, 0.3333, 0.1712], ["N", 0.8333, 0.6667, 0.1712], ["N", 0.8333, 0.1667, 0.1712], ["Ga", 0.0, 0.5, 0.2109], ["Ga", 0.1667, 0.8333, 0.2109], ["Ga", 0.0, 0.0, 0.2109], ["Ga", 0.1667, 0.3333, 0.2109], ["Ga", 0.3333, 0.6667, 0.2109], ["Ga", 0.3333, 0.1667, 0.2109], ["Ga", 0.5, 0.5, 0.2109], ["Ga", 0.6667, 0.8333, 0.2109], ["Ga", 0.5, 0.0, 0.2109], ["Ga", 0.6667, 0.3333, 0.2109], ["Ga", 0.8333, 0.6667, 0.2109], ["Ga", 0.8333, 0.1667, 0.2109], ["N", 0.1667, 0.6667, 0.2239], ["N", 0.3333, 1.0, 0.2239], ["N", 0.1667, 0.1667, 0.2239], ["N", 0.3333, 0.5, 0.2239], ["N", 0.5, 0.8333, 0.2239], ["N", 0.5, 0.3333, 0.2239], ["N", 0.6667, 0.6667, 0.2239], ["N", 0.8333, 1.0, 0.2239], ["N", 0.6667, 0.1667, 0.2239], ["N", 0.8333, 0.5, 0.2239], ["N", 0.0, 0.8333, 0.2239], ["N", 1.0, 0.3333, 0.2239], ["H", 0.3333, 1.0, 0.2446], ["H", 0.1667, 0.1667, 0.2446], ["H", 0.3333, 0.5, 0.2446], ["H", 0.5, 0.8333, 0.2446], ["H", 0.6667, 0.6667, 0.2446], ["H", 0.6667, 0.1667, 0.2446], ["H", 0.8333, 0.5, 0.2446], ["H", 0.0, 0.8333, 0.2446], ["H", 1.0, 0.3333, 0.2446], ["Ge", 0.8499, 0.3263, 0.62], ["O", 0.0226, 0.636, 0.6534], ["Mg", 0.6331, 0.2035, 0.8433], ["O", 0.1961, 0.847, 0.6858], ["O", 0.0414, 0.2951, 0.8012], ["O", 0.2001, 0.1258, 0.6497], ["O", 0.7954, 0.9452, 0.726], ["O", 0.3833, 0.5565, 0.9123], ["O", 0.1517, 0.776, 0.8714], ["O", 0.8638, 0.207, 0.9625], ["O", 0.5207, 0.5176, 0.9618], ["O", 0.134, 0.8667, 0.6088], ["Ge", 0.9883, 0.2009, 0.7711], ["O", 0.1572, 0.5127, 0.6537], ["O", 0.2257, 0.6291, 0.6995], ["Ge", 0.1663, 0.1529, 0.9528], ["Ge", 0.446, 0.8324, 0.7723], ["Ge", 0.8635, 0.1891, 0.928], ["O", 0.8251, 0.1681, 0.6064], ["Ge", 0.9874, 0.7232, 0.8868], ["O", 0.9784, 0.0148, 0.6071], ["O", 0.4143, 0.3237, 0.7523], ["O", 0.8428, 0.0252, 0.9173], ["O", 0.2352, 0.0648, 0.8747], ["O", 0.8857, 0.2556, 0.7525], ["Ge", 0.4333, 0.1904, 0.8859], ["O", 0.9863, 0.4744, 0.6062], ["Ge", 0.6703, 0.4966, 0.8818], ["O", 0.9653, 0.8702, 0.8884], ["O", 0.3718, 0.6829, 0.9643], ["O", 0.6433, 0.5354, 0.7202], ["O", 0.2507, 0.095, 0.7844], ["Ge", 0.2599, 0.9443, 0.7896], ["Ge", 0.8564, 0.2623, 0.6874], ["O", 0.0063, 0.3162, 0.9089], ["O", 0.3204, 0.6843, 0.7904], ["Ge", 0.0743, 0.0486, 0.8896], ["O", 0.2057, 0.9066, 0.8234], ["O", 0.6216, 0.2897, 0.963], ["O", 0.8412, 0.512, 0.753], ["Ge", 0.2418, 0.4851, 0.6278], ["O", 0.1563, 0.3494, 0.605], ["O", 0.6283, 0.8396, 0.6074], ["O", 0.3132, 0.3965, 0.6471], ["Ge", 0.0648, 0.3097, 0.8757], ["O", 0.2596, 0.7618, 0.9241], ["O", 0.5499, 0.8628, 0.9176], ["Ge", 0.9106, 0.6869, 0.6405], ["O", 0.5555, 0.5476, 0.868], ["O", 0.4387, 0.1099, 0.9159], ["O", 0.6973, 0.1128, 0.6969], ["Ge", 0.391, 0.4672, 0.8854], ["O", 0.6785, 0.8648, 0.965], ["Ge", 0.7686, 0.8859, 0.7603], ["O", 0.978, 0.6478, 0.9179], ["O", 0.8165, 0.6324, 0.9639], ["Ge", 0.4692, 0.8384, 0.6239], ["O", 0.4247, 0.932, 0.602], ["Ge", 0.1439, 0.63, 0.7832], ["Ge", 0.6315, 0.9545, 0.6787], ["Ge", 0.5728, 0.1581, 0.9398], ["O", 0.7114, 0.7237, 0.9204], ["O", 0.3521, 0.7937, 0.6516], ["O", 0.943, 0.7524, 0.7169], ["O", 0.4322, 0.973, 0.7863], ["Ge", 0.9457, 0.3599, 0.8194], ["O", 0.8924, 0.0234, 0.7797], ["Ge", 0.1015, 0.6866, 0.9438], ["O", 0.7467, 0.5581, 0.6545], ["O", 0.7079, 0.1841, 0.9175], ["O", 0.0197, 0.1352, 0.8679], ["O", 0.6087, 0.9777, 0.6447], ["Ge", 0.386, 0.6982, 0.7152], ["O", 0.2393, 0.4147, 0.8657], ["Ge", 0.2548, 0.1657, 0.7521], ["O", 0.3545, 0.6455, 0.6084], ["Mg", 0.1891, 0.2496, 0.6801], ["O", 0.9685, 0.3556, 0.8546], ["O", 0.6037, 0.3176, 0.87], ["O", 0.3985, 0.8238, 0.7384], ["Mg", 0.3418, 0.5018, 0.9482], ["O", 0.1451, 0.1498, 0.9178], ["O", 0.5098, 0.3057, 0.6462], ["Ge", 0.8018, 0.6327, 0.7375], ["O", 0.4422, 0.0616, 0.8597], ["Ge", 0.6774, 0.5832, 0.9424], ["O", 0.195, 0.3226, 0.9633], ["O", 0.3869, 0.3122, 0.8958], ["Ge", 0.3511, 0.2715, 0.6323], ["O", 0.9831, 0.2046, 0.6911], ["O", 0.8328, 0.2993, 0.6544], ["O", 0.0282, 0.538, 0.8093], ["Ge", 0.2591, 0.9375, 0.8564], ["O", 0.5171, 0.4651, 0.6071], ["O", 0.768, 0.2675, 0.8159], ["Ge", 0.4583, 0.4454, 0.7248], ["O", 0.2257, 0.0137, 0.7336], ["O", 0.2951, 0.1623, 0.6038], ["Ge", 0.907, 0.0183, 0.6985], ["Ge", 0.6424, 0.4519, 0.6279], ["O", 0.3161, 0.1546, 0.9636], ["O", 0.6637, 0.4655, 0.9167], ["Ge", 0.1895, 0.6875, 0.6679], ["Ge", 0.7037, 0.8703, 0.9306], ["O", 0.1406, 0.8281, 0.9644], ["O", 0.1027, 0.5293, 0.7534], ["O", 0.5305, 0.7939, 0.6932], ["O", 0.0651, 0.0238, 0.6967], ["O", 0.9053, 0.4099, 0.7066], ["Mg", 0.7957, 0.9908, 0.6267], ["O", 0.1401, 0.7841, 0.7744], ["O", 0.6994, 0.343, 0.6081], ["O", 0.8402, 0.5977, 0.8687], ["O", 0.6117, 0.8533, 0.7749], ["O", 0.7946, 0.9566, 0.6701], ["Ge", 0.9309, 0.4268, 0.742], ["Ge", 0.4169, 0.8204, 0.9408], ["O", 0.1202, 0.2092, 0.7494], ["O", 0.4914, 0.9904, 0.9599], ["O", 0.9663, 0.8608, 0.6487], ["O", 0.0087, 0.0218, 0.9651], ["O", 0.3529, 0.3367, 0.7003], ["Ge", 0.1112, 0.8952, 0.7087], ["Ge", 0.1003, 0.9851, 0.6262], ["O", 0.421, 0.5813, 0.7325], ["O", 0.7819, 0.7357, 0.7626], ["O", 0.0509, 0.5323, 0.9616], ["O", 0.8239, 0.6355, 0.6077]]}, "definitions": "The barrier for holes is the channel's valence edge less the insulator's, and that for electrons is the insulator's conduction edge less the channel's. By our own rule, the glass's valence edge passes over one filled level for every 20 anions, which in oxides usually puts it 0.2 to 0.7 eV under the highest, and with nitrogen can put it further. Its conduction edge passes over up to as many empty levels that are spread over fewer than ten atoms.", "run_times": ["r²SCAN and HSE06 on the channel's crystal (4 atoms): 11 s on 16 vCPUs (Intel Xeon).", "melt, quench and vibrations of the glass with PET-MAD, 6 runs (116 atoms): 2,576 to 3,053 s each on 4 vCPUs (AMD EPYC).", "r²SCAN relaxation of the glass in the DFT code, 6 runs (116 atoms): 198 to 528 s each on 16 vCPUs (AMD EPYC, Intel Xeon).", "levels of the glass in the DFT code, once with HSE06 and twice with dielectric-dependent PBE0, 6 runs (116 atoms): 455 to 645 s each on 16 vCPUs (AMD EPYC).", "melt and quench of the insulator on the channel with PET-MAD, 10 runs (296 atoms): 809 to 2,228 s each on 16 vCPUs (AMD EPYC, Intel Xeon).", "r²SCAN relaxation of the stack in the DFT code, 10 runs (386 atoms): 384 to 1,216 s each on 16 vCPUs (Intel Xeon)."]}